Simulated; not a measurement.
{"formula": "CrFe3P4", "space_group": "Pm", "property": "band gap", "method": {"name": "HSE06, without phonons or spin–orbit coupling", "program": "dft", "known_error": "In our tests HSE06 closed several narrow gaps, of up to 0.3 eV, and an optical one of 0.75 eV. A zero can also be false where the real crystal has a lower symmetry."}, "notes": ["The run keeps the crystal's symmetry, so it could miss a gap that needs orbitals or charges to order.", "The remaining notes are on the crystal's structure and ground state.", "r²SCAN puts the magnetic metals Cr, Fe and Co too low in energy beside many of their compounds, so one that has been made can seem unstable, most of all where that element is among its competing phases.", "r²SCAN can give a metal moments that are too large, or that the real one lacks, and can choose the wrong order."], "structure": {"cell": {"a": 5.187, "b": 3.095, "c": 5.824, "beta": 89.72}, "sites": [["Cr", "1a", 0, 0, 0], ["Fe", "1a", 0.499, 0, 0.9095], ["Fe", "1b", 0.4934, 0.5, 0.5025], ["Fe", "1b", 0.9948, 0.5, 0.3962], ["P", "1a", 0.1879, 0, 0.631], ["P", "1a", 0.6868, 0, 0.2771], ["P", "1b", 0.3122, 0.5, 0.138], ["P", "1b", 0.8054, 0.5, 0.7632]], "relaxed_in": "r²SCAN", "starting_structure": "a calculated one from the Open Quantum Materials Database"}, "values": {"band_gap_eV": 0.0}, "ground_state": {"method": "r²SCAN", "program": "dft", "energy_above_hull_meV_per_atom": 41, "band_gap_eV": 0.0, "magnetic_order": "antiferromagnetic"}, "run_times": {"this_property": ["HSE06 single point with band energies (16 atoms, 108 k-points, bands at 11 k-points, spin-polarised): 1.7 min on 16 vCPUs (AMD EPYC).", "HSE06 single point (16 atoms, 108 k-points, spin-polarised): 94 s on 16 vCPUs (AMD EPYC).", "Together these used 53 vCPU-minutes."]}}